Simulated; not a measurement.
{"formula": "Sr2ErRuO6", "space_group": "P2_1/c", "property": "lattice thermal conductivity", "of": {"temperature_K": 300}, "method": {"name": "the phonons' Boltzmann equation with three-phonon, four-phonon and isotope scattering but none by spins, and wave-like tunnelling between branches, on forces from r²SCAN", "program": "Our DFT code, phono3py 4.13 and FourPhonon 1.3, with our own scripts for the force constants", "known_error": "In our test of r²SCAN near 300 K on 44 crystals that are bonded in three dimensions, it lay typically 13% above single crystals' measured values and 50% above polycrystals', and one in ten was off by a factor of 2. None of those was a metal or a magnet, or held hydrogen."}, "notes": ["The conductivity is a mean over directions, for the perfect lattice as it is at 0 K, whether or not that survives to this temperature.", "The force constants were fitted to the forces in 70 randomly displaced supercells, with Born charges found by perturbation theory in our DFT code with PBEsol+U, on the crystal as relaxed in that, with a U of 3.5 eV on Ru.", "The forces are those of the antiferromagnetic state that was calculated, at 0 K. Heat that the spins carry is left out, and so is their scattering of phonons. That scattering would lower the lattice's part, above all where the spins are disordered. In our test at 300 K, MnF₂, MnO and MnTe, and NiO and Fe₂O₃ with a U, came out at 0.7 to 1.4 times their measured conductivities, but Cr₂O₃ at 3.4 times.", "The strongest bonds set the cubic forces' share, which says little of a loosely held atom.", "The carriers' medians are weighted by the heat that each mode carries, and that of the free path needn't be the product of the other two. These medians follow whichever modes still carry the heat, so more scattering can raise them.", "Branches are counted from the lowest at each wavevector.", "The phonons' mesh has 315 wavevectors, and a listed mode's share of the heat is that of all its equivalent wavevectors together. The modes nearest Γ also stand for the longer waves that the mesh misses, so their shares, and those of the lowest frequencies, depend on the mesh.", "Tunnelling between branches is in the conductivity, and is left out of the shares of the heat and of the medians.", "The 4f levels of Er, which scatter phonons and hold heat in a real crystal, are left out.", "The heat capacity and the diffusivity too are the vibrations' alone.", "Wavevectors q are in the reciprocal axes of the conventional cell.", "Our tests of these vibrations against measurement had no crystal with a partly filled 4f shell in the core.", "The remaining notes are on the crystal's structure and ground state.", "Er is calculated as trivalent, with its 4f electrons held in the core, so their moment and levels are left out. Its PAW file is pslibrary's, regenerated with an added f projector that was set by agreement with VASP.", "r²SCAN can choose the wrong magnetic order, or give one to a crystal that really has none."], "caution": "The crystal's structure or ground state is in some doubt; see the notes after the results.", "values": {"conductivity_W_per_m_K": 3.3, "conductivity_by_axis_W_per_m_K": {"a": 3.2, "b": 3.3, "c": 3.4}, "principal_conductivities_W_per_m_K": [3.2, 3.3, 3.6], "isotopically_pure_conductivity_W_per_m_K": 3.4, "conductivity_in_100_nm_grains_W_per_m_K": 2.6, "conductivity_by_axis_within_one_100_nm_grain_W_per_m_K": {"a": 2.5, "b": 2.5, "c": 2.5}, "frequency_below_which_heat_is_carried_in_100_nm_grains_cm-1": {"50%": 70, "90%": 199}, "percent_of_heat_by_the_lowest_three_branches_in_100_nm_grains": 55, "lattice_thermal_diffusivity_mm2_per_s": 1.3, "isochoric_heat_capacity_MJ_per_m3_K": 2.5, "heat_carriers": {"median_free_path_nm": 23, "median_speed_km_per_s": 2.8, "median_lifetime_ps": 7.3, "percent_of_heat_capacity_that_carries_half_the_heat": 0.63}, "frequency_below_which_heat_is_carried_cm-1": {"50%": 60, "90%": 167}, "percent_of_heat_by_frequency_cm-1": {"0 to 50": 40, "50 to 100": 31, "100 to 150": 14, "150 to 200": 8, "200 to 250": 2, "250 to 300": 1, "over 300": 4}, "percent_of_heat_by_branch": {"1": 23, "2": 20, "3": 24, "4": 1, "5": 3, "6": 1, "7 to 60": 29}, "modes_that_carry_the_most_heat": [{"branch": 3, "at": "q = (1/9, 0, −1/5)", "equivalent_wavevectors": 2, "frequency_cm-1": 44, "speed_km_per_s": 5.8, "lifetime_ps": 21, "percent_of_heat": 3.9}, {"branch": 3, "at": "q = (1/9, 0, 0)", "equivalent_wavevectors": 2, "frequency_cm-1": 46, "speed_km_per_s": 5.6, "lifetime_ps": 21, "percent_of_heat": 3.7}, {"branch": 3, "at": "q = (0, 0, 1/5)", "equivalent_wavevectors": 2, "frequency_cm-1": 53, "speed_km_per_s": 6.1, "lifetime_ps": 16, "percent_of_heat": 3.5}, {"branch": 3, "at": "q = (1/9, 1/7, −1/5)", "equivalent_wavevectors": 4, "frequency_cm-1": 68, "speed_km_per_s": 5.5, "lifetime_ps": 8.9, "percent_of_heat": 2.9}, {"branch": 3, "at": "q = (0, 1/7, 0)", "equivalent_wavevectors": 2, "frequency_cm-1": 48, "speed_km_per_s": 5.5, "lifetime_ps": 13, "percent_of_heat": 2.7}, {"branch": 3, "at": "q = (0, 1/7, 1/5)", "equivalent_wavevectors": 4, "frequency_cm-1": 68, "speed_km_per_s": 5.3, "lifetime_ps": 9.1, "percent_of_heat": 2.7}, {"branch": 2, "at": "q = (0, 1/7, 0)", "equivalent_wavevectors": 2, "frequency_cm-1": 31, "speed_km_per_s": 3.5, "lifetime_ps": 25, "percent_of_heat": 2.1}, {"branch": 3, "at": "q = (1/9, 1/7, 0)", "equivalent_wavevectors": 4, "frequency_cm-1": 70, "speed_km_per_s": 5.4, "lifetime_ps": 6.6, "percent_of_heat": 2.0}], "heat_capacity_weighted_anharmonic_linewidth_percent_of_frequency": 2.7, "cubic_forces_at_classical_thermal_displacements_percent_of_harmonic": 15, "four_phonon_percent_of_heat_carrying_phonons_scattering": 10, "tunnelling_percent_of_conductivity": 12}, "structure": {"cell": {"a": 5.748, "b": 5.774, "c": 9.936, "beta": 125.05}, "sites": [["Sr", "4e", 0.2574, 0.0308, 0.7507], ["Er", "2a", 0, 0, 0], ["Ru", "2d", 0.5, 0, 0.5], ["O", "4e", 0.1966, 0.015, 0.2651], ["O", "4e", 0.268, 0.7031, 0.0357], ["O", "4e", 0.3362, 0.2306, 0.0369]], "relaxed_in": "r²SCAN", "starting_structure": "a measured one from the Crystallography Open Database"}, "ground_state": {"method": "r²SCAN", "program": "our DFT code", "energy_above_hull_meV_per_atom": 0, "magnetic_order_without_4f_moments": "antiferromagnetic"}, "notes_on_the_results": {"notes": ["The direction of the lowest principal value lies 13° from a.", "The conductivity would be 10% higher without four-phonon scattering, and unchanged in the relaxation-time approximation.", "Our own correction for the longest sound waves, which phono3py's mesh samples poorly, gives 15% of the conductivity.", "The grains' walls are taken to scatter every phonon. The conductivity in grains includes 0.40 W/(m K) of tunnelling, which was calculated again with the walls' scattering added to the modes' widths. The values by axis within one grain include tunnelling.", "Tunnelling isn't calculated again for the mean values without four-phonon scattering and with one isotope of each element, but is held at 0.40 W/(m K).", "By the fitted force constants, the lowest optical mode at Γ is 84 cm⁻¹, with 46% of its kinetic energy on Sr, 34% on Er and 11% on O; and the lowest mode of the waves that double the cell, at q = (0, 0, 1/2), is 58 cm⁻¹, with 37% of its kinetic energy on Sr, 34% on Er, 15% on O and 14% on Ru. A mode can be low because its atoms are heavy, so these shares needn't show which atom is held most loosely.", "A separate calculation of its harmonic spectrum, by frozen waves, found no imaginary mode at its own wavevectors.", "The remaining notes are on the crystal's structure and ground state.", "Without a U, the gap in r²SCAN of a compound with moments on an open d shell can be several times too narrow.", "The ground state leaves out spin–orbit coupling, which is strong on Ru, and can change or remove the moments, and with them the order and any gap."]}, "run_times": {"this_property": ["Drawing of randomly displaced supercells: 2 s on 4 vCPUs (AMD EPYC).", "Our DFT code, r²SCAN single point, 74 runs (spin-polarised): from 11 s (60 atoms, 6 k-points) to 92 s (80 atoms, 6 k-points) on 16 vCPUs, summing to 44 min.", "Our DFT code, PBEsol+U single point (20 atoms, 36 k-points, spin-polarised): 29 s on 4 vCPUs (AMD EPYC).", "Our DFT code, PBEsol+U single point (20 atoms, 150 k-points, spin-polarised): 26 s on 16 vCPUs (AMD EPYC).", "Our DFT code, PBEsol+U relaxation (20 atoms, 36 k-points, spin-polarised, 6 steps): 56 s on 16 vCPUs (AMD EPYC).", "Our DFT code, PBEsol+U single point with band energies, 2 runs (20 atoms, 150 k-points, spin-polarised): 33 s (bands at 29 k-points) and 49 s (bands at 147 k-points) on 16 vCPUs (AMD EPYC).", "Our DFT code, PBEsol+U DFPT permittivity and Born charges with their ground state (20 atoms, 96 k-points, 384-point k-mesh for the field's response in a reduced basis, spin-polarised): 6.2 min on 32 vCPUs (AMD EPYC).", "phono3py and FourPhonon, phonon Boltzmann transport with three-phonon scattering and randomly sampled four-phonon processes, after a fit of force constants to given forces (20 atoms, 315 three-phonon q-points): 5.9 min on 16 vCPUs (AMD EPYC).", "Together these used 18 vCPU-hours."]}}